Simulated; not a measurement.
{"material": "Hf0.5Zr0.5O2 with Pr on 6.25% of the cation sites and compensating vacancies on 1.56% of the O sites, stress-free", "series": ["Hf0.5Zr0.5O2 with 2 X on cation sites and 1 anion vacancy, in a cell of 32 formula units, stress-free: the element X changes", "Fluorite oxides with 2 Pr on cation sites and 1 anion vacancy, in a cell of 32 formula units, stress-free: the host changes", "Hf0.5Zr0.5O2 with 2n Pr on cation sites and n anion vacancies, in a cell of 32 formula units, stress-free: the number n changes"], "method": "Plane-wave PAW DFT in our DFT code, with static nuclei, in a neutral periodic cell of 32 formula units, Hf15Zr15Pr2O63. Structures were searched with the learned potential PET-MAD, which also proposed the steps, and relaxed on r²SCAN+rVV10's forces at the k-point (¼, ¼, ¼). Values in r²SCAN, PBEsol and LDA are each relaxed again in that functional, on its own lattice, and HSE06's are single points on the r²SCAN+rVV10 structures. Energies, gaps and charges are taken on four k-points that include Γ, after a search for lower electronic states, which also tries spin in the main method, and in the others if the gap is narrow. A gap is between the last filled and the first empty level there, a defect's included. The smooth cutoff is centred at 570 eV, or 510 eV in HSE06. The cell's edges are free and its angles held. The polar phase's long axis is a, its polar and spacer layers alternate along b, and its polar axis is c. Space groups are those of the pure oxides. The starting state was tested for a plateau by relaxing its atoms further, towards 0.001 eV/Å, and then its cell if they moved, and any fall of over 0.5 meV per formula unit was kept. The reversed states and any minimum on a route weren't tested so. The cations are in one fixed quasi-random arrangement. The 4f shell of Pr is held in the core. Coordinations are Hoppe's effective ones, with their weighted bond lengths. The dopants' and vacancies' sites aren't searched again in the reversed state, so it can differ in energy. Uniform reversal is a climbing elastic band on which the rows of anions along c are held in step, as is the ions' net shift along a and b. The atoms are otherwise free. A barrier is its top over the starting state. That top wasn't tested for a second unstable direction, so a lower way may lie beside it. The polarisation is half the charge that a reversal moves along c, by Berry phases. Those phases, and the images' and the reversed state's energies, are at (¼, ¼, ¼). The steepest slope is the field along c at which the band's own path would run downhill throughout. Nothing is relaxed in a field, so it only estimates the intrinsic coercive field. Real films switch by nuclei and moving walls, at lower fields. The free path holds no atoms, and its barrier depends on the cell's size. It was searched with PET-MAD, on which its way between the saddles rests. The other methods have only the saddle that is highest in the main one.", "known_errors": ["The checks against measurements give mean differences, for r²SCAN+rVV10 unless another method is named. Our marks were set beforehand. A value's is in brackets, and changes between compositions or stresses have to be within 50% of their size, with 80% going the right way.", "The polarisation by the tetragonal route, against spontaneous ones inferred from Y-doped HfO2 films: 12% off on 3 values (mark 20%). This met our marks.", "That polarisation, against √3 times the remanent one of (111) HfO2 films with Ce, Y or Zr: 2.1 times as large on 5 values (mark 20%); the changes are 46% off; 2 of 2 go the right way. This missed our marks. A remanent value counts only the part of a film that is polar and switches.", "The steepest slope of a uniform reversal's energy against its polarisation, on the route where it's least, against the coercive fields along c of (111) HfO2 films with Ce, Y or Zr: 7.7 times as large on 5 values (mark 50%). This missed our marks. Films switch by nuclei and moving walls.", "Barriers have no measured values. Other dopants weren't checked, nor the effects of vacancies or strain.", "VASP's r²SCAN+rVV10 differs by 4% on 22 barriers (of 74 meV per formula unit on average).", "In undoped crystals, on 24 barriers (of 106 meV per formula unit on average), the differences from the RPA are 5% for r²SCAN+rVV10, 7% for r²SCAN, 5% for PBEsol, 9% for LDA and 12% for HSE06.", "The free path is searched twice, the second time harder, and the lower sound one is kept. ", "Our DFT code warns that the Berry phases' mesh is coarse, but 2×2×4 k-points changed 15 polarisations by 0.3% at most.", "Another quasi-random arrangement of the dopants changed 48 uniform barriers by 11% on average, and 37 meV per formula unit at most."], "doubts": ["Some of these results are doubtful; see the notes after them."], "starting_state": {"r²SCAN+rVV10": {"a_b_c_A": [5.278, 5.063, 5.102], "volume_per_cation_site_A3": 34.09, "by_element": {"Pr": {"coordination": 6.5, "bond_A": 2.363, "bader_charge_e": 2.21}, "Hf": {"coordination": 6.7, "bond_A": 2.132, "bader_charge_e": 2.73}, "Zr": {"coordination": 6.5, "bond_A": 2.141, "bader_charge_e": 2.68}, "O": {"coordination": 3.3, "bond_A": 2.141, "bader_charge_e": -1.36}}, "mean_anion_shifts_from_fluorite_A": {"tetragonal_along_a": 0.35, "polar_along_c": 0.278, "antipolar_along_c": 0.275}}, "gap_eV": {"r²SCAN+rVV10": 3.86, "HSE06": 4.93}}, "uniform_reversal": {"by the tetragonal structure": {"motion": "The threefold oxygens go back through their fluorite sites, and the same layers end polar.", "barrier_meV_per_formula_unit": {"r²SCAN+rVV10": 54.8, "r²SCAN": 51.8, "PBEsol": 47.2, "LDA": 49.3, "HSE06": 49.3}, "polarisation_uC_per_cm2": {"r²SCAN+rVV10": 48.0, "r²SCAN": 46.1, "PBEsol": 48.3, "LDA": 50.1}, "steepest_slope_as_a_field_there_and_back_MV_per_cm": {"r²SCAN+rVV10": [11.5, 10.6], "r²SCAN": [14.0, 9.9], "PBEsol": [11.8, 9.9], "LDA": [15.0, 10.7]}, "reversed_state's_energy_meV_per_formula_unit": {"r²SCAN+rVV10": 36.7, "r²SCAN": 35.4, "PBEsol": 32.2, "LDA": 32.6}, "r²SCAN+rVV10": {"tetragonal_minimum": "a distorted one, in which only 61% of the Hf and Zr that could have eight bonds keep them", "anions'_mean_travel_against_the_cations_A": 0.529, "effective_charge_of_an_anion_over_that_travel_e": -1.96, "images": {"charge_switched_uC_per_cm2": [0.0, 6.4, 12.4, 19.5, 26.8, 35.2, 43.0, 49.6, 57.5, 65.7, 75.1, 78.5, 84.3, 89.4, 93.5, 92.8, 93.9, 96.0], "energy_meV_per_formula_unit": [0.0, 7.2, 21.4, 34.0, 38.5, 33.7, 28.4, 31.5, 39.7, 48.9, 54.8, 54.3, 50.1, 44.7, 43.0, 47.3, 44.4, 36.7], "largest_force_left_eV_per_A": 0.08}}, "top": {"r²SCAN+rVV10": {"a_b_c_A": [5.235, 5.107, 5.118], "volume_per_cation_site_A3": 34.21, "by_element": {"Pr": {"coordination": 7.3, "bond_A": 2.378, "bader_charge_e": 2.23}, "Hf": {"coordination": 6.4, "bond_A": 2.126, "bader_charge_e": 2.73}, "Zr": {"coordination": 6.4, "bond_A": 2.141, "bader_charge_e": 2.69}, "O": {"coordination": 3.2, "bond_A": 2.141, "bader_charge_e": -1.36}}, "mean_anion_shifts_from_fluorite_A": {"tetragonal_along_a": 0.311, "polar_along_c": -0.13, "antipolar_along_c": -0.106}}, "gap_eV": {"r²SCAN+rVV10": 4.21, "HSE06": 5.34}}}, "with the layers changing roles": {"motion": "The spacer layers turn polar as the polar ones turn into spacers. Halfway is the Pbcn structure, or the tetragonal one where the antipolar shift vanishes.", "barrier_meV_per_formula_unit": {"r²SCAN+rVV10": 92.2, "r²SCAN": 66.1, "HSE06": 56.6}, "HSE06_along_the_band": {"about": "The r²SCAN+rVV10 top is image 6, where the start is 0. HSE06 was run on each inner image whose r²SCAN+rVV10 energy over the start is positive and exceeds 80% of HSE06's at that top, and its highest counts as its top. Its own path wasn't relaxed.", "energy_by_image_meV_per_formula_unit": {"2": 25.8, "3": 43.8, "4": 49.4, "5": 48.5, "6": 49.7, "7": 50.5, "8": 48.9, "9": 56.6, "10": 44.9}}, "another_way": "In r²SCAN+rVV10 this band keeps an antipolar shift halfway, as the Pbcn structure does. A second band to the same state, begun by the tetragonal structure, has a barrier of 51.8 meV per formula unit. So this route's other values aren't for the lowest way to that state. It's also under the other routes' barriers to reversal.", "polarisation_uC_per_cm2": {"r²SCAN+rVV10": 47.4, "r²SCAN": 44.9, "PBEsol": 47.6, "LDA": 49.9}, "steepest_slope_as_a_field_there_and_back_MV_per_cm": {"r²SCAN": [12.4, 7.9]}, "reversed_state's_energy_meV_per_formula_unit": {"r²SCAN+rVV10": 25.7, "r²SCAN": 23.4, "PBEsol": 23.6, "LDA": 25.7}, "no_field": "In r²SCAN+rVV10, PBEsol and LDA the band takes another way, or is too irregular for one.", "antipolar_shift_near_halfway_A": {"r²SCAN+rVV10": 0.3, "r²SCAN": 0.28, "PBEsol": 0.04, "LDA": 0.02}, "r²SCAN+rVV10": {"anions'_mean_travel_against_the_cations_A": 0.524, "effective_charge_of_an_anion_over_that_travel_e": -1.95, "images": {"charge_switched_uC_per_cm2": [0.0, 9.6, 20.5, 30.8, 40.5, 50.6, 53.2, 48.9, 46.2, 56.2, 69.9, 84.5, 94.7], "energy_meV_per_formula_unit": [0.0, 11.8, 41.7, 70.1, 86.2, 92.0, 92.3, 90.8, 90.4, 84.4, 61.3, 34.7, 25.7], "largest_force_left_eV_per_A": 0.08}}, "top": {"r²SCAN+rVV10": {"a_b_c_A": [5.534, 5.054, 5.164], "volume_per_cation_site_A3": 36.11, "by_element": {"Pr": {"coordination": 6.3, "bond_A": 2.365, "bader_charge_e": 2.22}, "Hf": {"coordination": 5.7, "bond_A": 2.084, "bader_charge_e": 2.73}, "Zr": {"coordination": 5.7, "bond_A": 2.097, "bader_charge_e": 2.69}, "O": {"coordination": 2.8, "bond_A": 2.098, "bader_charge_e": -1.36}}, "mean_anion_shifts_from_fluorite_A": {"tetragonal_along_a": 0.463, "polar_along_c": -0.018, "antipolar_along_c": 0.297}}, "gap_eV": {"r²SCAN+rVV10": 3.87, "HSE06": 4.96}}}, "across the cation planes": {"motion": "The threefold oxygens go on through a plane of cations, by the Pbcm structure. That moves charge the opposite way to the other two routes.", "barrier_meV_per_formula_unit": {"r²SCAN+rVV10": 136.6, "r²SCAN": 147.4, "PBEsol": 138.3, "LDA": 135.8, "HSE06": 165.1}, "polarisation_uC_per_cm2": {"r²SCAN+rVV10": 65.3, "r²SCAN": 66.8, "PBEsol": 65.7, "LDA": 65.4}, "steepest_slope_as_a_field_there_and_back_MV_per_cm": {"r²SCAN+rVV10": [16.6, 15.7], "r²SCAN": [17.5, 16.7], "PBEsol": [16.8, 16.3], "LDA": [17.6, 16.7]}, "reversed_state's_energy_meV_per_formula_unit": {"r²SCAN+rVV10": 5.2, "r²SCAN": 5.5, "PBEsol": 4.7, "LDA": 4.3}, "r²SCAN+rVV10": {"anions'_mean_travel_against_the_cations_A": 0.695, "effective_charge_of_an_anion_over_that_travel_e": -2.03, "images": {"charge_switched_uC_per_cm2": [0.0, 7.9, 18.2, 31.4, 47.9, 66.1, 83.6, 99.2, 112.5, 122.9, 130.6], "energy_meV_per_formula_unit": [0.0, 9.2, 43.3, 83.6, 120.9, 136.5, 122.4, 84.7, 40.8, 5.2], "largest_force_left_eV_per_A": 0.07}}, "top": {"r²SCAN+rVV10": {"a_b_c_A": [5.305, 5.008, 5.03], "volume_per_cation_site_A3": 33.4, "by_element": {"Pr": {"coordination": 6.7, "bond_A": 2.391, "bader_charge_e": 2.21}, "Hf": {"coordination": 6.2, "bond_A": 2.112, "bader_charge_e": 2.71}, "Zr": {"coordination": 6.1, "bond_A": 2.129, "bader_charge_e": 2.67}, "O": {"coordination": 3.0, "bond_A": 2.116, "bader_charge_e": -1.35}}, "mean_anion_shifts_from_fluorite_A": {"tetragonal_along_a": 0.353, "polar_along_c": 0.622, "antipolar_along_c": 0.621}}, "gap_eV": {"r²SCAN+rVV10": 3.95, "HSE06": 4.97}}}}, "easiest_uniform_route": {"r²SCAN+rVV10": "with the layers changing roles", "note": "r²SCAN+rVV10 counts the second band with the layers changing roles. The other methods have only the first bands."}, "lowest_free_path_found": {"search": "PET-MAD relaxed 14 paths, towards 3 reversed states. The one that was kept, by its r²SCAN+rVV10 top, began as the route across the cation planes, taken by single rows of oxygen. It has 7 high summits in PET-MAD, of which r²SCAN+rVV10 refined 1. No path began from the second, lower band with the layers changing roles, which might have led to a lower one.", "barrier_meV_per_formula_unit": {"r²SCAN+rVV10": 41.3, "r²SCAN": 47.2, "PBEsol": 42.9, "LDA": 41.0}, "PET-MAD": {"deepest_well_on_the_way_under_both_polar_states_meV_per_formula_unit": 7}, "r²SCAN+rVV10": {"barrier_eV_per_cell": 1.32, "barrier_over_the_lowest_uniform_one": 0.8, "rows_of_oxygen_at_the_top": {"under a fifth of the way": 4, "on their way": 4, "over four fifths of the way": 0}}, "top": {"r²SCAN+rVV10": {"a_b_c_A": [5.265, 5.033, 5.087], "volume_per_cation_site_A3": 33.7, "by_element": {"Pr": {"coordination": 6.3, "bond_A": 2.369, "bader_charge_e": 2.21}, "Hf": {"coordination": 6.6, "bond_A": 2.13, "bader_charge_e": 2.72}, "Zr": {"coordination": 6.5, "bond_A": 2.141, "bader_charge_e": 2.68}, "O": {"coordination": 3.3, "bond_A": 2.137, "bader_charge_e": -1.35}}, "mean_anion_shifts_from_fluorite_A": {"tetragonal_along_a": 0.353, "polar_along_c": 0.478, "antipolar_along_c": 0.482}}, "gap_eV": {"r²SCAN+rVV10": 4.06, "HSE06": 5.12}}}, "changes": {"from": "Hf0.5Zr0.5O2, stress-free", "the barrier to uniform reversal by the tetragonal structure, in meV per formula unit": {"r²SCAN+rVV10": -7.4, "r²SCAN": -9.3, "PBEsol": -12.0, "LDA": -7.6, "HSE06": -10.1, "methods_agree_on_the_sign": "yes"}, "the barrier to uniform reversal with the layers changing roles, in meV per formula unit": {"r²SCAN+rVV10": -6.1, "r²SCAN": -4.0, "HSE06": 2.3, "methods_agree_on_the_sign": "no among these, but there is no value in PBEsol and LDA"}, "the barrier to uniform reversal across the cation planes, in meV per formula unit": {"r²SCAN+rVV10": -11.6, "r²SCAN": -14.4, "PBEsol": -14.1, "LDA": -12.5, "HSE06": -16.4, "methods_agree_on_the_sign": "yes"}, "the barrier on the lowest free path found, in meV per formula unit": {"r²SCAN+rVV10": -15.5, "r²SCAN": -14.2, "PBEsol": -13.4, "LDA": -14.9, "methods_agree_on_the_sign": "yes"}, "the polarisation that reverses by the tetragonal structure, in μC/cm²": {"r²SCAN+rVV10": -5.8, "r²SCAN": -5.9, "PBEsol": -6.2, "LDA": -6.6, "methods_agree_on_the_sign": "yes"}, "the polarisation that reverses across the cation planes, in μC/cm²": {"r²SCAN+rVV10": -2.0, "r²SCAN": -1.7, "PBEsol": -1.3, "LDA": -1.3, "methods_agree_on_the_sign": "yes"}}, "r²SCAN+rVV10_structure_at_the_top_by_the_tetragonal_structure": {"cell_A": [[10.47, 0.0, 0.0], [0.0, 10.215, 0.0], [0.0, 0.0, 10.235]], "fractional_positions": {"Pr": "0.9968 0.0008 0.0216; 0.2656 0.4951 0.2697", "Hf": "0.9919 0.0081 0.5264; 0.0050 0.2569 0.7704; 0.9895 0.5070 0.5307; 0.0153 0.7448 0.2840; 0.2533 0.2522 0.5301; 0.2414 0.7401 0.5268; 0.5009 0.2389 0.2879; 0.5057 0.2510 0.7829; 0.4921 0.5212 0.0143; 0.4926 0.5092 0.5358; 0.5138 0.7406 0.2806; 0.7568 0.0051 0.7734; 0.7520 0.2423 0.0231; 0.7412 0.2461 0.5294; 0.7348 0.7498 0.0298", "Zr": "0.0157 0.2427 0.2796; 0.9864 0.5113 0.0305; 0.0076 0.7481 0.7717; 0.2554 0.9985 0.2695; 0.2586 0.0069 0.7698; 0.2386 0.2432 0.0100; 0.2536 0.5083 0.7794; 0.2370 0.7497 0.0278; 0.4915 0.0055 0.0256; 0.4868 0.0036 0.5229; 0.5068 0.7562 0.7717; 0.7612 0.0104 0.2796; 0.7650 0.5075 0.2846; 0.7529 0.5050 0.7816; 0.7429 0.7488 0.5266", "O": "0.1520 0.1285 0.1475; 0.1042 0.0948 0.3865; 0.1483 0.1140 0.6372; 0.1195 0.1342 0.8853; 0.0991 0.3661 0.1260; 0.1657 0.3354 0.3802; 0.0905 0.3605 0.6241; 0.1550 0.3702 0.8773; 0.1344 0.6186 0.1358; 0.1089 0.6117 0.4025; 0.1425 0.6119 0.6448; 0.1030 0.6206 0.8930; 0.1018 0.8576 0.1468; 0.1802 0.8451 0.3742; 0.0849 0.8554 0.6188; 0.1619 0.8666 0.8751; 0.3955 0.1379 0.1483; 0.3568 0.1300 0.3988; 0.3997 0.1380 0.6493; 0.3609 0.1355 0.8936; 0.4174 0.3711 0.4125; 0.3418 0.3908 0.6424; 0.3999 0.3875 0.8930; 0.3940 0.6508 0.1390; 0.3749 0.6417 0.4074; 0.3921 0.6363 0.6531; 0.3579 0.6352 0.8987; 0.3307 0.9066 0.1040; 0.4260 0.8993 0.3584; 0.3358 0.8910 0.6180; 0.4163 0.9008 0.8643; 0.6426 0.1399 0.1581; 0.6128 0.1102 0.4091; 0.6454 0.1270 0.6584; 0.6086 0.1297 0.9065; 0.4520 0.3866 0.1544; 0.6689 0.3492 0.3653; 0.5947 0.3705 0.6439; 0.6483 0.3803 0.9108; 0.6418 0.6073 0.1451; 0.6140 0.6057 0.3995; 0.6437 0.6205 0.6481; 0.6072 0.6304 0.8929; 0.5787 0.8569 0.1251; 0.6717 0.8494 0.3685; 0.5887 0.8653 0.6251; 0.6606 0.8714 0.8827; 0.8871 0.1478 0.1548; 0.8603 0.1380 0.4060; 0.8975 0.1384 0.6487; 0.8538 0.1406 0.8902; 0.8252 0.3995 0.1238; 0.9216 0.3969 0.3754; 0.8396 0.3905 0.6303; 0.9065 0.3895 0.8793; 0.8920 0.6402 0.1594; 0.8635 0.6362 0.4095; 0.8908 0.6332 0.6567; 0.8511 0.6318 0.9098; 0.8236 0.8933 0.1280; 0.9221 0.8955 0.3712; 0.8311 0.9021 0.6139; 0.9033 0.8859 0.8550"}}, "notes_on_the_results": {"doubts": ["A force of 0.07 eV/Å is left in the top of the route with the layers changing roles.", "In PBEsol the band with the layers changing roles settled on another way than in r²SCAN+rVV10, so its top (47.6 meV per formula unit) isn't counted as this route's barrier.", "In LDA the band with the layers changing roles settled on another way than in r²SCAN+rVV10, so its top (44.6 meV per formula unit) isn't counted as this route's barrier.", "In r²SCAN+rVV10 and r²SCAN the band with the layers changing roles turns sharply at its highest image, which thus wasn't climbing when the band ended. So that barrier is only that image's height, and may be no saddle's."]}, "run_times": ["tighter r²SCAN+rVV10 relaxations of the phases in our DFT code, 13 runs (95 atoms): 55 to 121 s each on 8 vCPUs (AMD EPYC 9755).", "one route's r²SCAN+rVV10 relaxations and elastic bands in our DFT code, with starts and steps from PET-MAD, 5 runs (95 atoms): 701 to 2,093 s each on 8 vCPUs (AMD EPYC 9755).", "a search for paths with PET-MAD, and its r²SCAN+rVV10 saddles in our DFT code, 2 runs (95 atoms): 1,904 to 2,483 s each on 16 vCPUs (AMD EPYC 9755).", "r²SCAN+rVV10 single points in our DFT code, with a search for lower electronic states and Bader charges (95 atoms): 2,250 s on 8 vCPUs (AMD EPYC 9755).", "the phases, bands and saddle relaxed again in r²SCAN, in our DFT code, with steps from PET-MAD (95 atoms): 3,623 s on 8 vCPUs (AMD EPYC 9755).", "tighter r²SCAN relaxations of the phases in our DFT code (95 atoms): 222 s on 8 vCPUs (AMD EPYC 9755).", "r²SCAN single points in our DFT code, with a search for lower electronic states (95 atoms): 812 s on 8 vCPUs (AMD EPYC 9755).", "the phases, bands and saddle relaxed again in PBEsol, in our DFT code, with steps from PET-MAD (95 atoms): 3,928 s on 8 vCPUs (AMD EPYC 9755).", "tighter PBEsol relaxations of the phases in our DFT code (95 atoms): 252 s on 8 vCPUs (AMD EPYC 9755).", "PBEsol single points in our DFT code, with a search for lower electronic states (95 atoms): 506 s on 8 vCPUs (AMD EPYC 9755).", "the phases, bands and saddle relaxed again in LDA, in our DFT code, with steps from PET-MAD (95 atoms): 3,821 s on 8 vCPUs (AMD EPYC 9755).", "tighter LDA relaxations of the phases in our DFT code (95 atoms): 210 s on 8 vCPUs (AMD EPYC 9755).", "LDA single points in our DFT code, with a search for lower electronic states (95 atoms): 521 s on 8 vCPUs (AMD EPYC 9755).", "HSE06 single points in our DFT code, with a search for lower electronic states, 2 runs (95 atoms): 69 to 86 s each on one H100.", "r²SCAN+rVV10 single points in our DFT code, with a search for lower electronic states and Berry phases (95 atoms): 3,523 s on 8 vCPUs (AMD EPYC 9755).", "r²SCAN single points in our DFT code, with a search for lower electronic states and Berry phases (95 atoms): 3,448 s on 8 vCPUs (AMD EPYC 9755).", "PBEsol single points in our DFT code, with a search for lower electronic states and Berry phases (95 atoms): 2,028 s on 8 vCPUs (AMD EPYC 9755).", "LDA single points in our DFT code, with a search for lower electronic states and Berry phases (95 atoms): 2,050 s on 8 vCPUs (AMD EPYC 9755).", "r²SCAN+rVV10 single points in our DFT code, with a search for lower electronic states, 3 runs (95 atoms): 190 to 376 s each on 8 vCPUs (AMD EPYC 9755)."]}